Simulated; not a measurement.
{"formula": "RbPu2O7", "space_group": "Imma", "property": "band gap", "method": {"name": "HSE06, without phonons or spin–orbit coupling", "program": "dft", "known_error": "We have no test on such magnets, and in our tests on four magnetic dioxides of actinides HSE06 missed the measured gap by 0.3 eV on average."}, "notes": ["The least direct gap is taken within one spin.", "Spin–orbit coupling, which is left out, splits a partly filled f shell, and may change this gap markedly.", "Coordinates of k are in the reciprocal axes of the conventional cell.", "The remaining notes are on the crystal's structure and ground state.", "A partly filled 5f shell has several states in r²SCAN, and a calculation can end in one that is up to 0.1 eV per atom above the lowest, with another gap and another ranking of the magnetic orders. An order of the 5f electrons can distort a crystal far more here than it really does: in our tests it strained a cubic one by 3.5%.", "r²SCAN puts the filled 5f levels of plutonium too high and the empty ones too low, so the real gap may be much wider than r²SCAN's, as it was by 1.5 to 2 eV in our tests of three dioxides.", "r²SCAN can choose the wrong magnetic order, or give one to a crystal that really has none."], "caution": "Some of these results are doubtful; see the notes after them.", "structure": {"cell": {"a": 6.228, "b": 8.331, "c": 13.085}, "sites": [["Rb", "4a", 0, 0, 0], ["Pu", "4e", 0, 0.25, 0.3365], ["Pu", "4e", 0, 0.25, 0.6563], ["O", "4e", 0, 0.25, 0.4997], ["O", "8h", 0, 0.0151, 0.3352], ["O", "8i", 0.2066, 0.25, 0.1549], ["O", "8i", 0.2105, 0.25, 0.8478]], "relaxed_in": "r²SCAN", "starting_structure": "a calculated one from the Alexandria database"}, "values": {"band_gap_eV": 2.2, "gap_type": "indirect", "valence_top_at": "Γ", "conduction_bottom_at": "zone-boundary point k = (0, 0, 1)", "least_direct_gap_eV": 2.23, "least_direct_gap_at": "zone-boundary point k = (0, 0, 1)", "band_gap_with_spin_orbit_eV": null}, "ground_state": {"method": "r²SCAN", "program": "dft", "energy_above_hull_meV_per_atom": 118, "band_gap_eV": 0.51, "band_gap_with_spin_orbit_eV": 0.41, "magnetic_order": "ferromagnetic", "kind_of_order_is_decided_in_this_method": false}, "notes_on_the_results": {"notes": ["Both edges belong to the majority spin.", "HSE06's state is the lower of two that were found with the d or f orbitals filled differently, by 6 meV per atom.", "HSE06 with spin–orbit coupling isn't set up here for magnets. The change that the coupling makes in r²SCAN would leave a gap of 2.11 eV, but what it does to this partly filled shell there needn't hold in HSE06.", "The remaining notes are on the crystal's structure and ground state.", "The crystal's relaxation began in space group Cmmm with 10 atoms in the primitive cell, and didn't keep that symmetry.", "The ground state's moments on plutonium are the spins alone, without the orbital moments that spin–orbit coupling brings. The real moments on plutonium, and their order, may be quite different, or they may vanish.", "The magnetic order is undecided, since an order that lay near or below parallel spins in rougher runs has no final run on this structure.", "A run with spin–orbit coupling can settle in several states, so it was started both afresh and from the saved density of a run without the coupling. The start from the density gives the values with the coupling, since it ended 29 meV per Pu atom below the fresh start, which had a gap of 0.32 eV. A further start, from very small moments on Pu, ended no lower. These starts can't rule out a still lower state. Each run that read the density was on the DFT code, and its time includes a repeat of the run that saved it."]}, "run_times": {"this_property": ["HSE06 single point with band energies, 2 runs (20 atoms, 32 k-points, bands at 5 k-points, spin-polarised): 11 to 14 min each on 16 vCPUs (Intel Xeon).", "PBEsol+U single point, 2 runs (20 atoms, 12 k-points, spin-polarised): 72 s to 1.8 min each on 4 vCPUs (Intel Xeon).", "PBEsol+U search for the lowest filling of the orbitals (20 atoms, 12 k-points, spin-polarised, light settings): 13 min on 4 vCPUs (Intel Xeon).", "Together these used 7.7 vCPU-hours."]}}